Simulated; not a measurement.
{"step": "Ir(CH3C(O)CHC(CH2)O)(CO)2* → Ir(CO)2* + CH3C(O)CHC(CH2)O*", "face": "IrSi(011)", "about": "Part of a network of reactions for the thermal atomic layer deposition of IrSi on itself. The slab was cut from the crystal at rev-vdW-DF2's lattice (a = 5.556, b = 3.295, c = 6.265 Å), and is 7.4 Å thick, with its lowest 50% of atoms held and Si outermost. In rev-vdW-DF2 it had the lowest surface energy, by only 1 to 3%, of 38 endings of 9 low-index faces that aren't polar, each in its smallest cell, at chemical potentials midway between those of the film's equilibria with its two neighbouring solids. In rev-vdW-DF2's tests of this slab with Cl, CO and an adatom, a finer k-mesh than the energies' moved an energy of adsorption by up to 0.03 eV (1.6%), and more held layers by 0.07 eV (4.1%), where the percentages are of those energies' mean size.", "method": "Plane-wave PAW DFT in our DFT code. rev-vdW-DF2 made the structures and vibrations, from starts that learned potentials proposed, and r²SCAN+rVV10, optB88-vdW and RPBE are single points on those structures. optB88-vdW is close kin to rev-vdW-DF2, so their agreement shows little, and RPBE has no dispersion, so it binds large fragments too weakly. A star marks what is adsorbed. Each fragment is alone in its cell on a clean face, where a film that grows is crowded and rough. Energies are electronic, with no zero-point energy unless they say so. The slab is Ir48Si48, with its lowest 48 atoms held, in a cell of 1.57 nm² by 25 Å, with a dipole correction. Its k-mesh is 2×2 shifted for structures and 2×2 shifted for energies, which are extrapolated from a Gaussian smearing of 0.2 eV. Each energy had a search for lower electronic states. rev-vdW-DF2's also tested for a magnet, and the other methods have spin only where it found one. Wavenumbers are with the slab held still, so by the reduced mass the stretch of a bond to one of its atoms is too low, by up to about half where that atom is much the lighter. Reactants and products are each at their lowest found, and apart, from runs that aren't among those timed here. Atoms count as bonded within 1.22 times the sum of their covalent radii plus 0.1 Å, and hollows of different stacking aren't told apart.", "search": "The learned potential PET-MAD began 32 scans, and refined the lowest, which it also tried at 24 other places. Another learned potential climbed from 32 copies of the lowest tops. A second search began from a low pose of Ir(CH3C(O)CHC(CH2)O)(CO)2* that DFT had relaxed. DFT tried 3 of the lowest paths, and a lower one may exist. Moves between sites and conformers are taken to be faster than the step. One calculator jumped between all these structures, which is the likely cause of any warning on its trajectory's energy.", "known_errors": ["Against 15 barriers of small molecules on Ru, Rh, Ir and NiAl, derived from measurements (three are those of functionals that match molecular beams, one of them RPBE), the mean absolute error was 0.41 eV (46% of the mean size) in rev-vdW-DF2, 0.50 (55%) in r²SCAN+rVV10, 0.35 (39%) in optB88-vdW and 0.16 (18%) in RPBE. On average rev-vdW-DF2 put the 7 from the gas 0.56 eV (77%) too low, the 5 splittings on the surface 0.29 eV (31%) too low and the 3 recombinations 0.28 eV (22%) too high. In rev-vdW-DF2, 29 differences between them of over 0.2 eV (0.87 on average) were 58% off, and 86% had the right sign. So rev-vdW-DF2 missed our pass mark (0.2 eV and 25%, with differences under 50% off and 85% right in sign). RPBE met it. Trends between faces are barely tested. No measured case had a halogen, a precursor or a large ligand, or was on Mo or a silicide.", "In all 26 whole reactions that were checked against tabulated enthalpies (of metal halides, carbonyls and RuO₄), all four methods put the way from the gaseous precursor to the film too far uphill, by a mean 1.6 to 1.9 eV a molecule (47% to 57% of the mean size). Their spread doesn't show this error, and how it's shared among the steps is unknown.", "A random 162 steps were searched again on PET-MAD alone, about three times as hard and from another seed. In rev-vdW-DF2 its top was over 0.1 eV lower (about 14% of a typical barrier) in 24, and that much higher in 11. Only 10 of the lower ones were converged saddles that lead to the products, and those were at most 0.5 eV lower.", "As a test of the program alone, VASP made r²SCAN+rVV10 single points on the same structures for 1099 steps of smaller fragments without spin. Its barriers differed from our DFT code's by a mean 0.004 eV (0.6% of their mean size), and by at most 0.03."], "outcome": "The top is a saddle that was converged on DFT's forces, with a negative curvature along its mode. DFT relaxations from its two sides gave the structures before and after it. Those could stop at 0.05 eV/Å, so either may be a shelf and no true minimum. The Ir–O distance is already 2.44 Å in the minimum before this saddle, as such a bond is stretched in the reactant too.", "top_above_the_reactants_eV": {"rev-vdW-DF2": 0.48, "r²SCAN+rVV10": 0.6, "optB88-vdW": 0.42, "RPBE": 0.45, "range": "0.18 eV, 37% of their mean size (0.18 eV without RPBE)"}, "reaction_energy_eV": {"rev-vdW-DF2": -1.35, "r²SCAN+rVV10": -1.48, "optB88-vdW": -1.13, "RPBE": -0.84, "range": "0.64 eV, 53% of their mean size (0.35 eV without RPBE)", "signs": "agree"}, "rates": {"about": "By transition-state theory, at kT/h over the highest in free energy of the top and the two sides, with no tunnelling, diffusion or count of equivalent paths. Where two fragments meet, a constant is per site, and is to be multiplied by both coverages. The adsorbate's atoms vibrate harmonically on a rigid slab, with imaginary modes and those under 50 cm⁻¹ raised to that, which understates the entropy of what is loosely bound.", "°C": [200, 300, 400], "forward": {"rev-vdW-DF2_zero_point_change_to_the_top_eV": -0.01, "rev-vdW-DF2_prefactor_over_the_top_at_300_°C_per_s": "2.6e+12", "log10_rate_constant_per_s": {"rev-vdW-DF2": [7.3, 8.2, 8.9], "r²SCAN+rVV10": [6.1, 7.2, 8.0], "optB88-vdW": [8.0, 8.8, 9.3], "RPBE": [7.7, 8.5, 9.1], "range": [1.9, 1.6, 1.3], "range_without_RPBE": [1.9, 1.6, 1.3]}}, "backward": {"rev-vdW-DF2_zero_point_change_to_the_top_eV": 0.0, "rev-vdW-DF2_prefactor_over_the_top_at_300_°C_per_s": "6.7e+13", "log10_rate_constant_per_s": {"rev-vdW-DF2": [-5.8, -2.3, 0.1], "r²SCAN+rVV10": [-8.4, -4.5, -1.7], "optB88-vdW": [-2.8, 0.2, 2.2], "RPBE": [0.0, 2.5, 4.2], "range": [8.4, 7.0, 5.9], "range_without_RPBE": [5.6, 4.7, 3.9]}}}, "in_rev-vdW-DF2": {"apart": {"Ir(CH3C(O)CHC(CH2)O)(CO)2*": "Ir to 2 Ir and 2 Si; C to 1 Ir; O to 1 Si (×2)", "Ir(CO)2*": "Ir to 4 Ir and 2 Si", "CH3C(O)CHC(CH2)O*": "C to 1 Si; C to 1 Ir (×3); O to 1 Si (×2)"}, "along_the_path": {"before": {"eV_against_the_top_on_the_structures_mesh": -0.48, "parting_Ir1–O6_Å": 2.44, "bonded": "Ir to 2 Ir and 2 Si; C to 1 Ir; O to 1 Si (×2)"}, "top": {"eV_against_the_top_on_the_structures_mesh": 0.0, "parting_Ir1–O6_Å": 2.89, "bonded": "Ir to 1 Ir and 1 Si; C to 1 Ir; O to 1 Si (×2)"}, "after": {"eV_against_the_top_on_the_structures_mesh": -1.51, "parting_Ir1–O6_Å": 4.56, "bonded": "Ir to 4 Ir and 2 Si; C to 1 Ir; O to 1 Si (×2)"}}, "at_the_top": {"bonds_to_the_slab_Å": {"Ir1–Si(s)": [2.32], "Ir1–Ir(s)": [2.69], "C2–Ir(s)": [2.22], "O6–Si(s)": [1.76], "O14–Si(s)": [1.73]}, "own_bonds_Å": {"C2–C5": 1.45, "C5–O6": 1.33, "C5–C7": 1.42, "C7–C9": 1.37, "C9–C10": 1.49, "C9–O14": 1.34, "Ir1–C15": 1.88, "C15–O16": 1.16, "Ir1–C17": 1.87, "C17–O18": 1.16}, "bader_charge_e": -1.6, "bader_charges_e": {"Ir1": 0.02, "C2": -0.11, "C5": 0.61, "O6": -1.31, "C7": -0.01, "C9": 0.62, "C10": 0.03, "O14": -1.34, "C15": 0.93, "O16": -1.12, "C17": 0.93, "O18": -1.11}, "work_function_eV": {"clean": 4.95, "with_it": 4.68}, "d_band_centre_of_the_bonded_atoms_when_clean_eV": -2.08, "largest_move_of_a_slab_atom_Å": 0.23, "wavenumbers_cm-1": "36i 34 45 52 60 85 90 95 117 136 151 162 196 241 291 347 353 370 403 425 465 480 480 497 510 554 585 604 677 754 778 891 945 986 1000 1015 1049 1146 1265 1282 1353 1380 1413 1418 1439 1554 1935 1996 2934 2951 2989 3054 3063 3095", "structure_Å": "Ir1 0.00 0.00 1.62; C2 -0.02 -4.73 1.59; H3 0.04 -5.75 1.98; H4 0.95 -4.20 1.66; C5 -1.05 -3.93 2.22; O6 -1.13 -2.64 1.90; C7 -2.06 -4.40 3.10; H8 -2.51 -3.68 3.78; C9 -2.68 -5.61 2.89; C10 -3.81 -6.12 3.72; H11 -4.72 -6.18 3.10; H12 -3.99 -5.49 4.60; H13 -3.58 -7.15 4.04; O14 -2.37 -6.38 1.85; C15 -1.37 1.10 2.30; O16 -2.05 1.92 2.76; C17 1.02 -0.06 3.18; O18 1.67 -0.11 4.14; Ir(s) -0.78 -0.33 -0.93; Si(s) 1.76 0.06 0.11; Ir(s) -0.36 -4.70 -0.60; Si(s) -1.05 -2.45 0.15; Si(s) -2.36 -5.98 0.16"}}, "doubts": ["Some of these results are doubtful; see the notes after them."], "notes_on_the_results": {"doubts": ["Ir(CH3C(O)CHC(CH2)O)(CO)2* is 0.51 eV higher in rev-vdW-DF2 in the lowest pose found with no bond past the usual limit."]}, "run_times": ["a search for a fragment's poses with the learned potential PET-MAD (114 atoms): 1,520 s on 16 vCPUs (Intel Xeon).", "a search for a step's saddles with the learned potential PET-MAD, 2 runs (114 atoms): 1,216 to 1,572 s each on 16 vCPUs (AMD EPYC, Intel Xeon).", "rev-vdW-DF2 search for a saddle and its ends in our DFT code, with the learned potential PET-MAD choosing the steps, 2 runs (114 atoms): 788 to 2,338 s each on 16 vCPUs (AMD EPYC, Intel Xeon).", "rev-vdW-DF2 relaxation of a slab in our DFT code (96 atoms): 55 s on 16 vCPUs (AMD EPYC).", "rev-vdW-DF2 single point on a slab in our DFT code, with a search for lower electronic states, 3 runs (96 to 114 atoms): 29 to 1,034 s each on 16 vCPUs (AMD EPYC, Intel Xeon).", "r²SCAN+rVV10 single point on a slab in our DFT code, with a search for lower electronic states, 2 runs (96 to 114 atoms): 116 to 178 s each on 16 vCPUs (AMD EPYC).", "optB88-vdW single point on a slab in our DFT code, with a search for lower electronic states, 2 runs (96 to 114 atoms): 31 to 54 s each on 16 vCPUs (AMD EPYC).", "RPBE single point on a slab in our DFT code, with a search for lower electronic states, 2 runs (96 to 114 atoms): 21 to 84 s each on 16 vCPUs (AMD EPYC, Intel Xeon).", "searches for saddles and their ends with a learned potential, and not DFT (114 atoms): 11 s on one shared H100.", "rev-vdW-DF2 force constants of an adsorbate by finite differences in our DFT code, 3 runs (114 atoms): 666 to 1,624 s each on 16 vCPUs (AMD EPYC, Intel Xeon)."]}